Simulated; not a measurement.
{"formula": "Al2TeO6", "space_group": "Pnnm", "property": "orbital make-up of the electronic states", "method": {"name": "r²SCAN, with Löwdin's projections of the states", "program": "our DFT code", "known_error": "In our tests on 61 crystals, our DFT code and VASP agreed within 0.05 eV on a centre and 1 point on a share nine times in ten, but another choice of orbitals often changes a share by 10 to 60% of itself, and typically moves a centre by 0.1 eV, or by 0.3 for an early metal's d and 0.7 for a metal's p."}, "notes": ["Our DFT code projects the states on free atoms' orbitals, made orthogonal by Löwdin's method, and our own script averages over energy, so counts and shares are approximate.", "A shell's centre is the mean energy of the middle 80% of its filled states, over all its element's atoms, and its marks are the means around their 10% and 90% points. Its count includes its share of the bonds, so a formally empty shell has one too.", "What a shell has below the lowest energy that is counted, as in the 2s bands of N, O and F, is left out, so its count can be short.", "Energies are from the valence-band top, and states are counted down to −12 eV, or −17 for Te 5s. A shell may have gaps between its marks, so its centre is a mean and needn't be a level. Weight in a distant band can pull a mark far out, and the centre too.", "The shares of the highest filled and the lowest empty state are means over any states that are degenerate with them. Those within 0.3 eV can differ, since a flatter band nearby can outweigh that state.", "These states are calculated without spin–orbit coupling, which would split Te 5p.", "The remaining notes are on the crystal's structure and ground state.", "The gap in r²SCAN is typically 20 to 30% too narrow, by our tests."], "caution": "Some of these results are doubtful; see the notes after them.", "values": {"filled_shells": {"Al 3p": {"electrons_per_atom": 0.7, "centre_eV": -4.18, "lower_mark_eV": -6.4, "upper_mark_eV": -2.3}, "Te 5s": {"electrons_per_atom": 0.7, "centre_eV": -9.72, "lower_mark_eV": -10.0, "upper_mark_eV": -8.2}, "Te 5p": {"electrons_per_atom": 1.3, "centre_eV": -5.72, "lower_mark_eV": -6.7, "upper_mark_eV": -3.4}, "O 2p": {"electrons_per_atom": 5.1, "centre_eV": -2.89, "lower_mark_eV": -6.3, "upper_mark_eV": -0.8}}, "shares_within_0.3_eV_of_the_valence_band_top_percent": {"O 2p": 99, "the rest": 1}, "shares_within_0.3_eV_of_the_conduction_band_bottom_percent": {"O 2p": 35, "Te 5s": 29, "Al 3p": 2, "the rest": 34}, "shares_of_the_highest_filled_state_percent": {"O 2p": 99}, "shares_of_the_lowest_empty_state_percent": {"O 2p": 31, "Te 5s": 29, "the rest": 40}}, "structure": {"cell": {"a": 4.475, "b": 4.982, "c": 8.182}, "sites": [["Al", "4e", 0, 0, 0.1874], ["Te", "2c", 0, 0.5, 0], ["O", "4g", 0.2008, 0.1674, 0], ["O", "8h", 0.2364, 0.6683, 0.1693]], "relaxed_in": "r²SCAN", "starting_structure": "a calculated one from the Alexandria database"}, "ground_state": {"method": "r²SCAN", "program": "our DFT code", "energy_above_hull_meV_per_atom": 88, "magnetic_order": "none"}, "notes_on_the_results": {"notes": ["The rest of the states lies in shells that aren't named, such as most elements' outer s, or in no orbital, as between the atoms. At the lowest empty state it is so large that the named shells are a poor description.", "The remaining notes are on the crystal's structure and ground state.", "The crystal lies 88 meV per atom above another structure of this formula, one built by analogy with a form of Ga₂TeO₆, in space group P4_2/mnm."]}, "run_times": {"this_property": ["Our DFT code, r²SCAN single point with density of states (18 atoms, 90 k-points, 1,001-point k-mesh for the density of states): 34 s on 16 vCPUs (Intel Xeon)."]}}